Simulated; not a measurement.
{"formula": "K3LiSe2", "space_group": "Ibam", "property": "refractive index and optical absorption", "method": {"name": "r²SCAN+rVV10 by independent particles, moved to HSE06's gap, without excitons, local fields, phonons or spin–orbit coupling", "program": "dft", "known_error": "In our tests on 54 crystals with direct gaps over 1.2 eV, it missed the refractive index measured below the gap by 3% on average, while Abbe numbers were about a quarter too high, and absorption near the edge was often only half the measured."}, "notes": ["The onsets share the error of HSE06's gap. In our tests on 150 semiconductors to which it gave 1 to 4 eV, HSE06 missed the measured gap by 0.3 eV on average, and was up to about 1 eV too narrow in ionic ones.", "The remaining notes are on the crystal's structure and ground state.", "The gap in r²SCAN+rVV10 is typically 20 to 30% too narrow, by our tests."], "caution": "Some of these results are doubtful; see the notes after them.", "structure": {"cell": {"a": 7.716, "b": 14.154, "c": 6.608}, "sites": [["K", "4a", 0, 0, 0.25], ["K", "8j", 0.1913, 0.3245, 0], ["Li", "4b", 0.5, 0, 0.25], ["Se", "8j", 0.2021, 0.6027, 0]], "relaxed_in": "r²SCAN+rVV10", "starting_structure": "a calculated one from the Alexandria database"}, "values": {"refractive_index_at_long_wavelengths": 1.91, "electronic_permittivity": 3.65, "refractive_index_at_589_nm": 2.01, "refractive_index_at_589_nm_by_polarisation": {"along a": 2.04, "along b": 2.0, "along c": 1.99}, "birefringence_at_long_wavelengths": 0.035, "birefringence_at_589_nm": 0.05, "abbe_number": 11, "onset_of_direct_absorption_at_1_per_μm_eV": 3.04, "onset_above_band_gap_eV": 0.08, "onset_of_direct_absorption_at_10_per_μm_eV": 3.77, "direct_absorption_at_589_nm_per_μm": 0, "efficiency_of_an_ideal_solar_cell_0.5_μm_thick_by_direct_absorption_percent": 4.2}, "ground_state": {"method": "r²SCAN+rVV10", "program": "dft", "energy_above_hull_meV_per_atom": 59, "magnetic_order": "none"}, "notes_on_the_results": {"notes": ["Every transition is moved up by 0.45 eV, which makes the least direct gap 2.97 eV, as in HSE06. That is also its band gap, to within 0.02 eV.", "The transition across r²SCAN+rVV10's least direct gap, at Γ, is allowed: its Kane energy 2|p|²/m is 1.60 eV, as a mean over polarisations (0.00 along a, 0.00 along b and 4.8 along c). Another strong transition lies only 0.10 eV higher, and isn't counted.", "Some polarisation reaches 1 per μm at 2.98 eV, and at 3.08 eV all of them do, a spread of 0.10 eV. By axis, it is first reached at 3.08 eV along a, 3.06 eV along b and 2.98 eV along c.", "Up to 10 eV, the mean ε₂, smoothed by 0.1 eV, has peaks of 4.2 at 4.9 eV and 5.6 at 6.7 eV.", "Sunlight (AM1.5G) offers 2.1 mA/cm² above the band gap of 2.96 eV, of which a film 500 nm thick on a mirror, with no reflection at its front, absorbs 1.7. With only the radiative loss of a perfect absorber with that gap, a film's efficiency would be 4.2%.", "Spin–orbit coupling, which is left out, narrows the band gap by 0.07 eV, and may move the onsets by as much."]}, "run_times": {"this_property": ["HSE06 single point with band energies (12 atoms, 32 k-points, bands at 5 k-points): 42 s on 16 vCPUs (Intel Xeon).", "r²SCAN+rVV10 single point with independent-particle optics (12 atoms, 48 k-points, 126 bands, k·p interpolation between the k-points): 54 s on 4 vCPUs (Intel Xeon).", "r²SCAN+rVV10 single point with independent-particle optics (12 atoms, 48 k-points, 1 k-point for the optics, 27 empty bands): 32 s on 4 vCPUs (Intel Xeon).", "Together these used 17 vCPU-minutes."]}}